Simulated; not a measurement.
{"formula": "Sr3(BO3)2", "space_group": "R-3c", "property": "dielectric response", "method": {"name": "r²SCAN perturbation theory, at 0 K", "program": "dft", "known_error": "In our tests against measurements, in r²SCAN, electronic permittivities of main-group and closed-shell compounds were typically 4% too high (65 crystals), and static ones under 20 were 4% off (85, mostly measured at room temperature)."}, "notes": ["The indices and the reflectance, at normal incidence, hold well below the gap and above the vibrations, and the polarisability is by Clausius and Mossotti's relation. A single permittivity is a mean over directions, and the single index and the reflectance follow from the mean electronic permittivity. The principal indices are listed lowest first, and the birefringence is their spread.", "Tensors have x along a and y in the plane of a and b, and a Born tensor is that of the atom at its site's listed position, with a row for each direction of the field.", "The listed frequencies are harmonic, at Γ and transverse, with each degenerate set given once. Stability away from Γ wasn't calculated.", "The remaining notes are on the crystal's structure and ground state.", "The gap in r²SCAN is typically 20 to 30% too narrow, by our tests."], "values": {"static_permittivity": 9.52, "electronic_permittivity": 2.94, "ionic_permittivity": 6.58, "refractive_index": 1.71, "principal_refractive_indices": [1.635, 1.752, 1.752], "birefringence": 0.117, "reflectance_below_the_gap": 0.069, "electronic_polarisability_Å3_per_formula_unit": 13.9, "static_permittivity_tensor": [[8.33, 0, 0], [0, 8.33, 0], [0, 0, 11.9]], "electronic_permittivity_tensor": [[3.07, 0, 0], [0, 3.07, 0], [0, 0, 2.67]], "born_charges_e": [{"site": "Sr", "mean": 2.44, "tensor": [[2.53, 0, 0], [0, 2.6, 0.06], [0, 0.02, 2.19]]}, {"site": "B", "mean": 1.98, "tensor": [[2.67, 0, 0], [0, 2.67, 0], [0, 0, 0.6]]}, {"site": "O", "mean": -1.88, "tensor": [[-1.98, 0.33, -0.08], [0.33, -2.37, 0.14], [-0.06, 0.11, -1.3]]}], "infrared_active_frequencies_cm-1": [93, 118, 162, 177, 236, 243, 272, 275, 305, 601, 613, 706, 891, 1205, 1238], "permittivity_that_each_adds": [0.34, 2.16, 0.01, 0.83, 0.04, 1.93, 0.0, 0.31, 0.48, 0.02, 0.01, 0.08, 0.0, 0.26, 0.11], "other_optical_frequencies_cm-1": [48, 127, 130, 135, 173, 179, 186, 189, 197, 207, 220, 240, 281, 282, 296, 301, 312, 593, 603, 733, 752, 770, 899, 907, 907, 1203, 1233], "highest_polar_longitudinal_frequency_cm-1": 1329}, "structure": {"cell": {"a": 9.055, "c": 12.534}, "sites": [["Sr", "18e", 0.3547, 0, 0.25], ["B", "12c", 0, 0, 0.1156], ["O", "36f", 0.01, 0.1581, 0.3857]], "relaxed_in": "r²SCAN", "starting_structure": "a measured one from the Crystallography Open Database"}, "ground_state": {"method": "r²SCAN", "program": "dft", "energy_above_hull_meV_per_atom": 0, "magnetic_order": "none"}, "notes_on_the_results": {"notes": ["Of the 6.58 that the ions add to the mean permittivity, 2.16 comes from the vibration at 118 cm⁻¹ (kinetic energy 63% Sr and 29% O), 1.93 from that at 243 cm⁻¹ (67% O and 25% Sr) and 0.83 from that at 177 cm⁻¹ (66% Sr and 28% O). The lowest vibration that adds 0.1 or more is at 93 cm⁻¹ (87% Sr and 12% O), and adds 0.34. The polar vibrations' mean frequency, weighted by what each adds and taken over inverse squares, is 158 cm⁻¹.", "The lowest optical vibration's kinetic energy is 79% Sr and 20% O, and the highest one's 75% B and 25% O.", "The structure's symmetry forbids piezoelectricity."]}, "run_times": {"this_property": ["r²SCAN DFPT Γ-point phonons, permittivity and Born charges with their ground state (22 atoms, 32 k-points, 32-point k-mesh for the density and further k-points of its own for the field's response): 36 s on 16 vCPUs (AMD EPYC)."]}}